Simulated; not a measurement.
{"title": "A matched pair for the selective deposition of HfO₂: HfCp(NMe₂)₃, with no inhibitor, on Cu(111) and on HfO₂", "precursor": "HfCp(NMe₂)₃ [(cyclopentadienyl)tris(dimethylamido)hafnium]", "series": ["Selective deposition: each precursor, with no inhibitor, on two surfaces. The first is bare Cu(111), and the second is amorphous HfO₂ with 6.7 OH per nm²", "Selective deposition: HfCp(NMe₂)₃ [(cyclopentadienyl)tris(dimethylamido)hafnium], with no inhibitor, on two surfaces. The first is bare Cu(111), and the second is each member in turn"], "method": "Plane-wave PAW DFT, on periodic slabs. Learned potentials quenched any glass and proposed the poses and paths, and r²SCAN+rVV10 refined the lowest, so it gives the structures, bond lengths and charges. The other functionals' energies are single points on those structures, with hybrids only where the slab has a gap. A lower pose or path may exist, and only a few sorts of first reaction were searched.", "known_errors": "Such calculations failed our test of whether they predict a measured selectivity. A kinetic rule, which we fixed beforehand, turned their energies into a call of growth on one surface, on the other, or with no selectivity. It was right for 22 of 50 published cases (44%), where always saying “no selectivity” is right for 25. Of the 25 selective cases it got 6 and had 3 backwards, and it called 9 of the other 25 selective. Where all the functionals agreed it was right for 19 of 38. On 24 further cases it got 11, as does that same guess. This tests the slabs, the energies and that rule together, and says nothing of any one energy's accuracy. The simpler comparisons of rates that are given here weren't tested themselves, and neither they nor the methods' agreement should be read as a forecast of whether or where a film grows. Each surface is one small, ideal patch, which is taken to stay as it is. A rate is that of the most reactive site that was found, however scarce, so a face with few such sites can seem as reactive as one with many. Steps, grain boundaries, dirt, later reactions, the precursor's decomposition in the gas and the growth of nuclei are left out, so a ratio of first steps' rates isn't a film's selectivity. This method's transition states missed our check against measurements: r²SCAN+rVV10 put 18 of 19, mostly of small molecules on silicon and metals, lower against the gas than experiments do, and was off by 0.38 eV on average (76% of their mean size, or 3.7 decades in a rate at 250 °C), and rev-vdW-DF2 by 0.30 eV (59%). A second check judged r²SCAN+rVV10's mean errors by pass marks that we fixed beforehand. Its measurements are mostly of small molecules, and its desorptions mostly of weakly bound ones, near 200 K. The 55 free-energy barriers to desorption from metals were 22% off, mostly too high, which passes, but is no better than guessing one value for all (rev-vdW-DF2 was 30% off, mostly too low, and misses). Without Au and Ag r²SCAN+rVV10's error is 32%, which would miss. The 31 on bare oxides and graphite were 18% off, which passes (rev-vdW-DF2 was 29% off, and misses). The 20 prefactors of desorption were 1.5 decades off, mostly too high, which only just passes, but is no better than guessing one value for all. The 16 free-energy barriers to a first reaction on metals were 26% off, mostly too low, which misses (rev-vdW-DF2 was 26% off, mostly too low, and misses). The 14 free-energy barriers to a layer's decomposition on metals were 51% off, mostly too high, which misses, and is no better than guessing one value for all (rev-vdW-DF2 was 50% off, and misses). The worst was four times too high, in a perfect layer that left its fragments no free site, and 3 more layers gave no value. The 10 chances that a precursor reacts at a collision were 4.2 decades off, too high in 8, which misses, and is no better than guessing one value for all (rev-vdW-DF2 was 4.0 decades off, too high in 8, and misses). About half of those references are our estimates from the dose that saturates a face, whereas the calculation is for its best site. The 12 chances that H₂ or CH₄ reacts at a collision with a metal were 1.6 decades off, too high in 12, which passes (rev-vdW-DF2 was 1.0 decades off, too high in 10, and passes). The 43 full layers' densities were 27% off, which misses. On metals the outcome was right for 42 of 43 molecules that react on heating, and 18 of 27 that leave whole, which misses. Another 5 of its slowest cases hadn't ended. No rate was checked for a precursor of Mo, Ru or Hf, on a native oxide, or for any precursor on a layer.", "definitions": "Energies are electronic ones, in eV, with no zero-point term. A binding energy, a top and a reaction energy count from the surface and the molecule apart, and are negative where they lie lower. A reaction's top is its highest saddle, or what stands in for one, and its products may lie higher still. Its barrier is that top above the whole molecule's bound state, as it's given. No barrier was searched between that state and the gas or a path's start, so the desorption barrier is taken as the binding's size. A reaction's values are those of the site where its path was followed, and its product may lie lower at another. A table of the fastest reaction's rates takes each method's own fastest at each temperature. A star marks what is bound to the surface, and ·H a molecule or ligand that has taken up a hydrogen.", "rates": {"about": "Rates are by transition-state theory, from each named method's energies on r²SCAN+rVV10's structures, with a value for each temperature. The spread is the range of the methods' logarithms. rev-vdW-DF2 and optB88-vdW are close kin, so their agreement shows little. Gases are ideal, with their translation, rigid rotation, symmetry number and spin. Calculated vibrations are r²SCAN+rVV10's harmonic ones, of the whole molecule and of the surface's light atoms that it engages. A small imaginary one counts as real, and any under 50 cm⁻¹ is raised to that. Estimated vibrations come from a rule of ours, which turns a gas's rigid motions into soft vibrations and is fitted to calculated ones, so their prefactors are only typical ones. On 919 calculated states, most of them outside that fit, it misses the free energy's thermal part by 12% on average (about 13-fold in a rate at 280 °C), and by far more with bulky ligands, so it's shifted to match a like calculated state where there is one. Every site is taken to cover 0.2 nm², to match the calculated one, to ignore its neighbours and to trap each molecule that strikes it while it's empty. Desorption follows from that by detailed balance. “At once” marks a constant over kT/h, about 10¹³ s⁻¹, where this theory fails and no spread is given. A reaction's rate is how fast an unreacted site is converted for good, if that were its only reaction. A product can fall back until its by-product leaves, or until a further step uses it up, which is assumed to take a second. Only the time that a site spends unreacted is counted, so a rate can exceed that step's. An H atom that splits off an arriving molecule on a metal is assumed not to return. The rate includes the wait for a molecule, so it can't exceed the collisions, and methods that all reach that limit may still differ on the barrier. Tunnelling, other conformers and a weakly bound molecule's free gliding are left out, so the spread isn't the whole error. These are single steps on an ideal face, and not rates of growth.", "celsius": [150, 250, 350], "pressures_Pa": {"precursor": 10}}, "surfaces": {"Cu(111)": {"is": "bare Cu(111)", "work_function_eV": {"r²SCAN+rVV10": 4.93}}, "HfO₂": {"is": "amorphous HfO₂ with 6.7 OH per nm²", "note": "This is one patch of 1.2 nm² of one glass, whose sites differ from each other and from other patches'.", "slab's_band_edges_from_the_vacuum_eV": {"r²SCAN+rVV10": {"highest_filled": -5.69, "lowest_empty": -1.4}, "HSE06-D3(BJ)": {"highest_filled": -6.39, "lowest_empty": -1.07}}}}, "precursor_on_the_clean_surfaces": {"Cu(111)": {"cell": "0.88 nm², 64 atoms before the gas, 4×4 k-points and 510 eV", "doubts": ["Some of these results are doubtful; see the notes after them."], "whole_molecule": {"held_by": "3 bonds between its N and the face's Cu and 3 bonds between its Hf and the face's Cu", "shortest_distances_Å": {"its N to the face's Cu": 2.24, "its Hf to the face's Cu": 3.09}, "its_most_stretched_bond": "Hf–N, by 4%", "bader_charge_of_the_bound_molecule_e": 0.0, "binding_energy_eV": {"r²SCAN+rVV10": -1.37, "rev-vdW-DF2": -0.8, "optB88-vdW": -1.01, "spread": "0.57 eV (42%)"}, "vibrations": "calculated", "desorption": {"log10_prefactor_per_second_at_250_C": 21.4, "log10_rate_constant_per_second": {"r²SCAN+rVV10": [5.9, 8.9, 10.8], "rev-vdW-DF2": [12.6, "at once", "at once"], "optB88-vdW": [10.1, 12.3, "at once"], "spread": [6.7, null, null]}}}, "fastest_reaction_by_r²SCAN+rVV10_at_250_C": {"equation": "HfCp(NMe₂)₃ → C₁₁H₂₂HfN₃* + H*, by C–H scission", "doubts": ["Some of these results are doubtful; see the notes after them."], "sort": "scission of one of its C–H bonds", "lengths_at_its_top_Å": {"C–H, parting": 1.83}, "bader_charge_of_the_gas's_atoms_at_its_end_e": 0.03, "barrier_eV": {"r²SCAN+rVV10": 0.72, "rev-vdW-DF2": 0.46, "optB88-vdW": 0.47, "spread": "0.26 eV (36%)"}, "reaction_energy_eV": {"r²SCAN+rVV10": -0.87, "rev-vdW-DF2": -0.5, "optB88-vdW": -0.7, "spread": "0.37 eV (43%)"}, "vibrations": "calculated", "log10_prefactor_per_second_at_250_C": 15.0, "notes_on_the_results": {"doubts": ["By r²SCAN+rVV10 at 250 °C its H could return within a second, so its rate holds only if that H is carried off."]}}, "other_reactions": [{"equation": "HfCp(NMe₂)₃ → Hf(C₅H₅)(NMe₂)₂* + NMe₂*", "doubts": ["Some of these results are doubtful; see the notes after them."], "r²SCAN+rVV10": {"reaction_energy_eV": -1.3}, "notes_on_the_results": {"doubts": ["At 250 °C its product mostly falls back.", "On its path the molecule comes near its periodic image, so the values include that contact."]}}, {"equation": "HfCp(NMe₂)₃ → Hf(NMe₂)₃* + C₅H₅*", "doubts": ["Some of these results are doubtful; see the notes after them."], "r²SCAN+rVV10": {"reaction_energy_eV": -1.75}, "notes_on_the_results": {"doubts": ["Another proposed path, which might be lower, came to nothing in DFT.", "On its path the molecule comes near its periodic image, so the values include that contact.", "Its reaction energy is that of a lower form of the product, to which no way was calculated."]}}], "notes_on_the_results": {"doubts": ["The bound molecule comes within 2.3 Å of its periodic image, so its energy includes that contact."]}}, "HfO₂": {"cell": "1.19 nm², 105 atoms before the gas, 1×1 k-points and 540 eV", "doubts": ["Some of these results are doubtful; see the notes after them."], "whole_molecule": {"held_by": "1 bond between its Hf and the face's O, 1 bond between its N and the face's Hf and 1 hydrogen bond between its N and the face's H", "shortest_distances_Å": {"its Hf to the face's O": 2.12, "its N to the face's Hf": 2.43, "its N to the face's H": 1.7}, "its_most_stretched_bond": "Hf–N, by 14%", "bader_charge_of_the_bound_molecule_e": 0.07, "binding_energy_eV": {"r²SCAN+rVV10": -1.75, "rev-vdW-DF2": -1.42, "optB88-vdW": -1.76, "HSE06-D3(BJ)": -1.78, "ωB97M-V": -1.88, "spread": "0.46 eV (26%)"}, "vibrations": "calculated"}, "fastest_reaction_by_r²SCAN+rVV10_at_250_C": {"equation": "O–H* + HfCp(NMe₂)₃ → O–Hf(C₅H₅)(NMe₂)₂* + HNMe₂", "doubts": ["Some of these results are doubtful; see the notes after them."], "sort": "exchange of its NMe₂ with the face's O–H", "lengths_at_its_top_Å": {"O–H, parting": 1.12, "H–N, forming": 1.45, "Hf–O, forming": 2.11}, "barrier_eV": {"r²SCAN+rVV10": 0.02, "rev-vdW-DF2": 0.02, "optB88-vdW": 0.02, "HSE06-D3(BJ)": 0.04, "ωB97M-V": 0.07, "spread": "0.05 eV"}, "reaction_energy_with_the_by_product_in_the_gas_eV": {"r²SCAN+rVV10": -1.68, "rev-vdW-DF2": -1.4, "optB88-vdW": -1.63, "HSE06-D3(BJ)": -1.87, "ωB97M-V": -1.83, "spread": "0.47 eV (28%)"}, "the_same_with_the_product_settled_to_a_lower_form_which_the_rates_do_not_use_eV": {"r²SCAN+rVV10": -1.89, "rev-vdW-DF2": -1.62, "optB88-vdW": -1.85, "HSE06-D3(BJ)": -2.09, "ωB97M-V": -2.02, "spread": "0.47 eV (25%)"}, "desorption_barrier_of_the_by_product_eV": {"r²SCAN+rVV10": 0.79, "rev-vdW-DF2": 0.63, "optB88-vdW": 0.79, "HSE06-D3(BJ)": 0.6, "ωB97M-V": 0.87, "spread": "0.27 eV (34%)"}, "vibrations": "calculated", "log10_prefactor_per_second_at_250_C": 12.5, "notes_on_the_results": {"doubts": ["Another proposed path, which might be lower, came to nothing in DFT."]}}, "other_reactions": [{"equation": "HfCp(NMe₂)₃ → Hf(C₅H₅)(NMe₂)₂* + NMe₂*", "doubts": ["Some of these results are doubtful; see the notes after them."], "r²SCAN+rVV10": {"reaction_energy_eV": -1.46}, "notes_on_the_results": {"doubts": ["No barrier was found.", "At 250 °C its product mostly falls back.", "Its path starts from a shallow minimum 1.08 eV above the bound molecule in r²SCAN+rVV10, so a molecule that has settled needs at least that much.", "On its path the molecule comes near its periodic image, so the values include that contact.", "Its reaction energy is that of a lower form of the product, to which no way was calculated."]}}, {"equation": "O–H* + HfCp(NMe₂)₃ → O–Hf(NMe₂)₃* + CpH", "doubts": ["Some of these results are doubtful; see the notes after them."], "r²SCAN+rVV10": {"reaction_energy_with_the_by_product_in_the_gas_eV": -0.36, "the_same_with_the_product_settled_to_a_lower_form_which_the_rates_do_not_use_eV": -1.19}, "notes_on_the_results": {"doubts": ["On its path the molecule comes near its periodic image, so the values include that contact."]}}], "notes_on_the_results": {"doubts": ["The face has rearranged under the bound molecule, in that 1 of its Hf–O bonds parted. The binding includes that, and no barrier to it was searched for."]}}}, "comparison": {"about": "These are calculated steps on ideal slabs, and no forecast of whether or where a film grows, even where the methods agree. A rule that we built on such steps called 22 of 50 published cases of selective deposition rightly (44%), where always saying “no selectivity” gets 25. What follows comes from the same states as the rates above. The precursor's uptake is how often an empty site gains it for at least a second. Where the bound molecule stays that long, every collision is assumed to count, less any that a calculated saddle before that state turns back. Otherwise it's the collisions times the chance of its likeliest reaction that leaves its central atom there. It has a range where a product can fall back or carry that atom off, or where the whole molecule, if it ignored its neighbours, would fill most sites but leaves within a second, as the further step that uses that state up takes a second or no time. Where r²SCAN+rVV10 has a by-product leave within that second, its calculated exit is the further step, and gives no range.", "log10_of_the_precursor's_uptake_on_Cu(111)_over_that_on_HfO₂": {"r²SCAN+rVV10": [0.0, -0.1, -0.8], "rev-vdW-DF2": [-1.6, -2.5, -2.8], "optB88-vdW": [-0.1, -0.8, -1.6], "spread": [1.6, 2.4, 2.0]}, "at_250_C": "By r²SCAN+rVV10, on Cu(111) the precursor is taken up by reacting (HfCp(NMe₂)₃ → C₁₁H₂₂HfN₃* + H*, by C–H scission), at about 10^4 s⁻¹. On Cu(111) that holds only if the H that it loses doesn't return, which is unlikely unless it reacts further, as the step is uphill in free energy even with that H gone as H₂. On HfO₂ the precursor is taken up by reacting (O–H* + HfCp(NMe₂)₃ → O–Hf(C₅H₅)(NMe₂)₂* + HNMe₂), at about 10^4 s⁻¹. Its calculated uptake is within tenfold on the two by r²SCAN+rVV10 and optB88-vdW, but at least tenfold faster on HfO₂ by rev-vdW-DF2. It's over 1 s⁻¹ on both by all 3 methods."}, "run_times": {"about": "Measured hours of all the calculations that this pair draws on, most of which other records share. A card is a GPU.", "programs": ["dft", "dft", "PET-MAD-S 1.6.0", "dft-python", "simple-dftd3 1.7"], "r²SCAN+rVV10": {"core_hours": 1044.95, "card_hours": 0.13}, "rev-vdW-DF2": {"core_hours": 48.9}, "optB88-vdW": {"core_hours": 44.52}, "HSE06-D3(BJ)": {"core_hours": 2.83, "card_hours": 0.09}, "ωB97M-V": {"core_hours": 8.77, "card_hours": 0.21}, "searches, and other runs": {"core_hours": 299.92, "card_hours": 0.14}}}